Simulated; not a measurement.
{"formula": "Y2Te4O11", "space_group": "C2/c", "property": "dielectric response", "method": {"name": "r²SCAN perturbation theory, at 0 K", "program": "dft", "known_error": "In our tests against measurements, in r²SCAN, electronic permittivities of main-group and closed-shell compounds were typically 4% too high (65 crystals), and static ones from 20 to 40 were 16% off (20, mostly measured at room temperature)."}, "notes": ["The indices and the reflectance, at normal incidence, hold well below the gap and above the vibrations, and the polarisability is by Clausius and Mossotti's relation. A single permittivity is a mean over directions, and the single index and the reflectance follow from the mean electronic permittivity. The principal indices are listed lowest first, and the birefringence is their spread.", "Tensors have x along a and y in the plane of a and b, and a Born tensor is that of the atom at its site's listed position, with a row for each direction of the field. An element's sites are numbered in the structure's order.", "The listed frequencies are harmonic, at Γ and transverse, with each degenerate set given once. Stability away from Γ wasn't calculated.", "The values leave out spin–orbit coupling.", "The remaining notes are on the crystal's structure and ground state.", "The gap in r²SCAN is typically 20 to 30% too narrow, by our tests."], "caution": "Some of these results are doubtful; see the notes after them.", "values": {"static_permittivity": 22.1, "electronic_permittivity": 4.38, "ionic_permittivity": 17.7, "refractive_index": 2.09, "principal_refractive_indices": [1.959, 2.07, 2.242], "birefringence": 0.284, "reflectance_below_the_gap": 0.125, "electronic_polarisability_Å3_per_formula_unit": 31.3, "static_permittivity_tensor": [[36.6, 0, -14.9], [0, 12.1, 0], [-14.9, 0, 17.6]], "electronic_permittivity_tensor": [[4.75, 0, -0.5], [0, 4.28, 0], [-0.5, 0, 4.11]], "born_charges_e": [{"site": "Y", "mean": 4.29, "tensor": [[3.95, 0.1, -0.45], [-0.04, 4.45, 0.23], [-0.23, -0.1, 4.46]]}, {"site": "Te1", "mean": 4.18, "tensor": [[5.53, -0.67, -1.14], [-0.03, 3.33, 0.63], [-1.26, 0.89, 3.68]]}, {"site": "Te2", "mean": 3.78, "tensor": [[4.6, 0.9, -0.37], [0.42, 3.88, -0.49], [-0.39, -0.56, 2.85]]}, {"site": "O1", "mean": -2.6, "tensor": [[-4.42, 0, 1.11], [0, -1.52, 0], [1.91, 0, -1.85]]}, {"site": "O2", "mean": -2.24, "tensor": [[-2.28, -0.38, -0.31], [-0.45, -1.94, -0.72], [-0.35, -0.46, -2.51]]}, {"site": "O3", "mean": -2.16, "tensor": [[-2.25, 0.34, 0.92], [0.39, -2.11, -1.0], [0.45, -0.85, -2.12]]}, {"site": "O4", "mean": -2.04, "tensor": [[-1.63, 0.68, 0.42], [0.26, -2.62, -0.89], [0.13, -0.48, -1.87]]}, {"site": "O5", "mean": -2.09, "tensor": [[-1.99, -0.29, -0.03], [-0.3, -2.33, -1.19], [-0.11, -0.8, -1.95]]}, {"site": "O6", "mean": -2.41, "tensor": [[-3.72, -0.73, 0.4], [-0.92, -1.9, -0.31], [0.8, 0, -1.61]]}], "infrared_active_frequencies_cm-1": [44, 44, 67, 75, 106, 123, 126, 132, 139, 157, 173, 176, 185, 189, 189, 199, 199, 207, 222, 224, 242, 261, 279, 284, 295, 302, 318, 324, 354, 365, 370, 373, 389, 418, 425, 465, 465, 558, 608, 610, 660, 665, 684, 696, 741, 755, 772, 785], "permittivity_that_each_adds": [0.17, 0.07, 0.01, 5.22, 2.49, 0.0, 0.12, 0.47, 0.0, 0.48, 0.11, 2.61, 0.36, 0.14, 0.01, 0.24, 0.56, 0.11, 0.32, 0.0, 0.21, 0.63, 0.05, 0.64, 0.0, 0.38, 0.45, 0.0, 0.12, 0.05, 0.14, 0.05, 0.04, 0.12, 0.01, 0.0, 0.04, 0.39, 0.17, 0.26, 0.11, 0.09, 0.09, 0.02, 0.08, 0.09, 0.01, 0.01], "other_optical_frequencies_cm-1": [57, 84, 85, 93, 99, 107, 108, 124, 126, 129, 138, 146, 150, 159, 180, 188, 193, 193, 205, 209, 212, 228, 236, 239, 242, 263, 292, 299, 304, 310, 323, 364, 373, 374, 387, 391, 414, 417, 438, 439, 580, 617, 628, 681, 683, 699, 700, 755, 771, 787, 789], "highest_polar_longitudinal_frequency_cm-1": 817}, "structure": {"cell": {"a": 12.41, "b": 5.129, "c": 16.137, "beta": 105.62}, "sites": [["Y", "8f", 0.1188, 0.2487, 0.0367], ["Te", "8f", 0.121, 0.2206, 0.6985], ["Te", "8f", 0.1287, 0.2194, 0.3744], ["O", "4e", 0, 0.652, 0.25], ["O", "8f", 0.0242, 0.0813, 0.5959], ["O", "8f", 0.0707, 0.3906, 0.4553], ["O", "8f", 0.1464, 0.4444, 0.1671], ["O", "8f", 0.2075, 0.0448, 0.9465], ["O", "8f", 0.2468, 0.0642, 0.6263]], "relaxed_in": "r²SCAN", "starting_structure": "a calculated one from the Materials Project"}, "ground_state": {"method": "r²SCAN", "program": "dft", "energy_above_hull_meV_per_atom": 0, "magnetic_order": "none"}, "notes_on_the_results": {"notes": ["The k-mesh may be coarse for the vibrations. It wasn't refined further, since a small error in their forces would change the static permittivity by under 4%.", "Of the 17.7 that the ions add to the mean permittivity, 5.22 comes from the vibration at 75 cm⁻¹ (kinetic energy 66% Te, 19% O and 15% Y), 2.61 from that at 176 cm⁻¹ (58% O and 33% Y) and 2.49 from that at 106 cm⁻¹ (59% Te and 38% O). The lowest vibration that adds 0.1 or more is at 44 cm⁻¹ (51% Te, 25% O and 24% Y), and adds 0.17. The polar vibrations' mean frequency, weighted by what each adds and taken over inverse squares, is 108 cm⁻¹.", "The lowest optical vibration's kinetic energy is 51% Te, 25% O and 24% Y, and the highest one's 92% O.", "The structure's symmetry forbids piezoelectricity."]}, "run_times": {"this_property": ["r²SCAN DFPT Γ-point phonons, permittivity and Born charges with their ground state (34 atoms, 25 k-points, further k-points of its own for the field's response): 2.5 min on 16 vCPUs (AMD EPYC)."]}}